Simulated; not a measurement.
{"formula": "Sc4ZnIn3", "space_group": "P4/mmm", "property": "Bader charges", "method": {"name": "r²SCAN, with Bader's analysis of the density", "program": "our DFT code", "known_error": "In our tests on over 100 crystals, our DFT code's and VASP's mean charges of an element differed by 0.01 e in the median, and by about 0.3 e at most, in perchlorates, where our DFT code's match a calculation with all the electrons."}, "notes": ["Sites are numbered by element in the order of the structure's list, and are given only where an element's atoms differ by 0.05 e or more.", "A Bader charge is not an oxidation state: in a salt it's usually smaller, and in an alloy it also counts how the atoms share the space.", "Our own script averages the atoms' charges, and gives any maximum of the density on a bond between two like atoms of a non-metal or metalloid to those atoms.", "Electrons between the atoms, as in an electride, count as an atom's unless the density has a maximum there."], "caution": "The crystal's structure or ground state is in some doubt; see the notes after the results.", "structure": {"cell": {"a": 3.328, "c": 15.423}, "sites": [["Sc", "2g", 0, 0, 0.1066], ["Sc", "2g", 0, 0, 0.3674], ["Zn", "1c", 0.5, 0.5, 0], ["In", "1d", 0.5, 0.5, 0.5], ["In", "2h", 0.5, 0.5, 0.2356]], "relaxed_in": "r²SCAN", "starting_structure": "a calculated one from the Alexandria database"}, "values": {"mean_charges_e": {"Sc": 1.31, "Zn": -1.4, "In": -1.29}, "charges_of_unlike_sites_e": {"Sc1": 1.36, "Sc2": 1.27}, "mean_basin_volumes_Å3": {"Sc": 13.4, "Zn": 24.2, "In": 31.0}}, "ground_state": {"method": "r²SCAN", "program": "our DFT code", "energy_above_hull_meV_per_atom": 10, "magnetic_order": "antiferromagnetic"}, "notes_on_the_results": {"notes": ["The remaining notes are on the crystal's structure and ground state.", "DFT often gives a metal weak moments that the real one lacks, so this one's may not be real."]}, "run_times": {"this_property": ["Our DFT code, r²SCAN single point with Bader charges (8 atoms, 512 k-points, spin-polarised): 1.8 min on 4 vCPUs (AMD EPYC)."]}}